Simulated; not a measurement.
{"step": "AlH(CH3)* → Al(CH3)* + H*", "face": "γ-TiAl(110)", "about": "Part of a network of reactions for the thermal atomic layer deposition of TiAl on itself. The slab was cut from the crystal at rev-vdW-DF2's lattice (a = 2.808, c = 4.064 Å), and is 8.4 Å thick, with its lowest 57% of atoms held and Al outermost. Its indices are those of the usual four-atom cell, whose a is √2 times that one. In rev-vdW-DF2 it had the lowest surface energy, by only 1 to 3%, of 8 endings of 5 low-index faces that aren't polar, each in its smallest cell, at chemical potentials midway between those of the film's equilibria with its two neighbouring solids. In rev-vdW-DF2's tests of this slab with Cl, CO and an adatom, a finer k-mesh than the energies' moved an energy of adsorption by up to 0.02 eV (1.3%), a wider cell (where the site was the same) by 0.02 eV (1.4%), and more held layers by 0.09 eV (6.0%), where the percentages are of those energies' mean size. The film is taken to be this form of the crystal, though it may grow in another, or be amorphous. The clean slab has no moment in rev-vdW-DF2, but r²SCAN+rVV10 has a magnetic state that is 5 meV an atom lower, which isn't used.", "method": "Plane-wave PAW DFT in our DFT code. rev-vdW-DF2 made the structures and vibrations, from starts that learned potentials proposed, and r²SCAN+rVV10, optB88-vdW and RPBE are single points on those structures. optB88-vdW is close kin to rev-vdW-DF2, so their agreement shows little, and RPBE has no dispersion, so it binds large fragments too weakly. A star marks what is adsorbed. Each fragment is alone in its cell on a clean face, where a film that grows is crowded and rough. Energies are electronic, with no zero-point energy unless they say so. The slab is Al48Ti36, with its lowest 48 atoms held, in a cell of 1.37 nm² by 25 Å, with a dipole correction. Its k-mesh is 2×2 shifted for structures and 3×3 for energies, which are extrapolated from a Gaussian smearing of 0.2 eV. Each energy had a search for lower electronic states. rev-vdW-DF2's also tested for a magnet, and the other methods have spin only where it found one. Wavenumbers are with the slab held still, so by the reduced mass the stretch of a bond to one of its atoms is too low, by up to about half where that atom is much the lighter. Reactants and products are each at their lowest found, and apart, from runs that aren't among those timed here. Atoms count as bonded within 1.22 times the sum of their covalent radii plus 0.1 Å, and hollows of different stacking aren't told apart.", "search": "The learned potential PET-MAD began 18 scans and 40 guesses with the bonds half made, and refined the lowest, which it also tried at 24 other places. Another learned potential climbed from 32 copies of the lowest tops. DFT tried 3 of the lowest paths, and a lower one may exist. Moves between sites and conformers are taken to be faster than the step. One calculator jumped between all these structures, which is the likely cause of any warning on its trajectory's energy.", "known_errors": ["Against 15 barriers of small molecules on Ru, Rh, Ir and NiAl, derived from measurements (three are those of functionals that match molecular beams, one of them RPBE), the mean absolute error was 0.41 eV (46% of the mean size) in rev-vdW-DF2, 0.50 (55%) in r²SCAN+rVV10, 0.35 (39%) in optB88-vdW and 0.16 (18%) in RPBE. On average rev-vdW-DF2 put the 7 from the gas 0.56 eV (77%) too low, the 5 splittings on the surface 0.29 eV (31%) too low and the 3 recombinations 0.28 eV (22%) too high. In rev-vdW-DF2, 29 differences between them of over 0.2 eV (0.87 on average) were 58% off, and 86% had the right sign. So rev-vdW-DF2 missed our pass mark (0.2 eV and 25%, with differences under 50% off and 85% right in sign). RPBE met it. Trends between faces are barely tested. No measured case had a halogen, a precursor or a large ligand, or was on Mo or a silicide.", "In all 26 whole reactions that were checked against tabulated enthalpies (of metal halides, carbonyls and RuO₄), all four methods put the way from the gaseous precursor to the film too far uphill, by a mean 1.6 to 1.9 eV a molecule (47% to 57% of the mean size). Their spread doesn't show this error, and how it's shared among the steps is unknown.", "A random 162 steps were searched again on PET-MAD alone, about three times as hard and from another seed. In rev-vdW-DF2 its top was over 0.1 eV lower (about 14% of a typical barrier) in 24, and that much higher in 11. Only 10 of the lower ones were converged saddles that lead to the products, and those were at most 0.5 eV lower.", "As a test of the program alone, VASP made r²SCAN+rVV10 single points on the same structures for 1099 steps of smaller fragments without spin. Its barriers differed from our DFT code's by a mean 0.004 eV (0.6% of their mean size), and by at most 0.03."], "outcome": "On the lowest proposed path DFT found no saddle, and its start relaxed straight to the products. The top is no stationary point: DFT relaxed it with its reacting coordinates held where PET-MAD's path was highest, and with springs on any other bond within the adsorbate that was about to part.", "top_above_the_reactants_eV": {"rev-vdW-DF2": 0.03, "r²SCAN+rVV10": 0.06, "optB88-vdW": 0.07, "RPBE": 0.13, "range": "0.10 eV, of values near zero (0.04 eV without RPBE)"}, "reaction_energy_eV": {"rev-vdW-DF2": -0.55, "r²SCAN+rVV10": -0.59, "optB88-vdW": -0.5, "RPBE": -0.46, "range": "0.13 eV, 25% of their mean size (0.09 eV without RPBE)", "signs": "agree"}, "rates": {"about": "By transition-state theory, at kT/h over the highest in free energy of the top and the two sides, with no tunnelling, diffusion or count of equivalent paths. Where two fragments meet, a constant is per site, and is to be multiplied by both coverages. The adsorbate's atoms vibrate harmonically on a rigid slab, with imaginary modes and those under 50 cm⁻¹ raised to that, which understates the entropy of what is loosely bound.", "°C": [200, 300, 400], "forward": {"rev-vdW-DF2_zero_point_change_to_the_top_eV": -0.04, "rev-vdW-DF2_prefactor_over_the_top_at_300_°C_per_s": "4.7e+12", "log10_rate_constant_per_s": {"rev-vdW-DF2": [12.7, 12.8, 12.8], "r²SCAN+rVV10": [12.4, 12.5, 12.5], "optB88-vdW": [12.3, 12.4, 12.5], "RPBE": [11.7, 11.9, 12.0], "range": [1.0, 0.9, 0.8], "range_without_RPBE": [0.4, 0.4, 0.3]}}, "backward": {"rev-vdW-DF2_zero_point_change_to_the_top_eV": -0.03, "rev-vdW-DF2_prefactor_over_the_top_at_300_°C_per_s": "2.1e+12", "log10_rate_constant_per_s": {"rev-vdW-DF2": [6.4, 7.5, 8.2], "r²SCAN+rVV10": [5.7, 6.9, 7.7], "optB88-vdW": [6.5, 7.6, 8.3], "RPBE": [6.3, 7.4, 8.2], "range": [0.8, 0.7, 0.6], "range_without_RPBE": [0.8, 0.7, 0.6]}}}, "in_rev-vdW-DF2": {"apart": {"AlH(CH3)*": "Al to 4 Al and 1 Ti; H to 1 Al", "Al(CH3)*": "Al to 4 Al and 1 Ti", "H*": "H to 1 Al and 2 Ti"}, "along_the_path": {"top": {"eV_against_the_top_on_the_structures_mesh": 0.0, "parting_Al1–H6_Å": 1.84, "bonded": "Al to 2 Al and 2 Ti; H to 1 Ti"}, "after": {"eV_against_the_top_on_the_structures_mesh": -0.56, "parting_Al1–H6_Å": 4.26, "bonded": "Al to 4 Al and 1 Ti; H to 1 Al and 2 Ti"}}, "at_the_top": {"bonds_to_the_slab_Å": {"Al1–Al(s)": [2.62, 2.63], "Al1–Ti(s)": [2.69, 2.87], "H6–Ti(s)": [1.86]}, "own_bonds_Å": {"Al1–C2": 1.97, "C2–H3": 1.1, "C2–H4": 1.1, "C2–H5": 1.1, "Al1–H6": 1.84}, "bader_charge_e": "not given, as its basins were doubtful", "work_function_eV": {"clean": 4.29, "with_it": 4.21}, "d_band_centre_of_the_bonded_atoms_when_clean_eV": 1.13, "largest_move_of_a_slab_atom_Å": 0.3, "wavenumbers_cm-1": "49 62 75 126 213 224 278 624 633 641 830 1170 1278 1396 1400 2934 3008 3015", "structure_Å": "Al1 0.00 0.00 1.23; C2 0.05 -0.02 3.19; H3 -0.91 0.33 3.62; H4 0.85 0.63 3.58; H5 0.23 -1.04 3.57; H6 0.20 1.74 0.66; Ti(s) 0.01 -1.47 -1.24; Ti(s) 0.00 1.28 -1.14; Al(s) 2.32 -0.18 -0.01; Al(s) -2.30 -0.14 -0.02"}}, "notes": ["Another path has a saddle in rev-vdW-DF2, at +0.34 eV from this top."], "run_times": ["a search for a fragment's poses with the learned potential PET-MAD (90 atoms): 249 s on 16 vCPUs (Intel Xeon).", "a search for a step's saddles with the learned potential PET-MAD (90 atoms): 1,512 s on 16 vCPUs (AMD EPYC).", "rev-vdW-DF2 search for a saddle and its ends in our DFT code, with the learned potential PET-MAD choosing the steps, 2 runs (90 atoms): 469 to 2,511 s each on 16 vCPUs (Intel Xeon).", "rev-vdW-DF2 relaxation of a slab in our DFT code (84 atoms): 24 s on 16 vCPUs (AMD EPYC).", "rev-vdW-DF2 single point on a slab in our DFT code, with a search for lower electronic states, 3 runs (84 to 90 atoms): 22 to 835 s each on 16 vCPUs (AMD EPYC, Intel Xeon).", "r²SCAN+rVV10 single point on a slab in our DFT code, with a search for lower electronic states, 2 runs (84 to 90 atoms): 85 to 113 s each on 16 vCPUs (AMD EPYC).", "optB88-vdW single point on a slab in our DFT code, with a search for lower electronic states, 2 runs (84 to 90 atoms): 35 to 128 s each on 16 vCPUs (AMD EPYC, Intel Xeon).", "RPBE single point on a slab in our DFT code, with a search for lower electronic states, 2 runs (84 to 90 atoms): 26 to 53 s each on 16 vCPUs (AMD EPYC, Intel Xeon).", "searches for saddles and their ends with a learned potential, and not DFT (90 atoms): 8 s on one shared H100.", "rev-vdW-DF2 force constants of an adsorbate by finite differences in our DFT code (90 atoms): 685 s on 16 vCPUs (Intel Xeon)."]}